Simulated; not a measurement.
{"formula": "Ca6Au5Sb", "space_group": "Immm", "property": "Bader charges", "method": {"name": "r²SCAN, with Bader's analysis of the density", "program": "our DFT code", "known_error": "In our tests on over 100 crystals, our DFT code's and VASP's mean charges of an element differed by 0.01 e in the median, and by about 0.3 e at most, in perchlorates, where our DFT code's match a calculation with all the electrons."}, "notes": ["Sites are numbered by element in the order of the structure's list, and are given only where an element's atoms differ by 0.05 e or more.", "A Bader charge is not an oxidation state: in a salt it's usually smaller, and in an alloy it also counts how the atoms share the space.", "Our own script averages the atoms' charges, and gives any maximum of the density on a bond between two like atoms of a non-metal or metalloid to those atoms.", "Electrons between the atoms, as in an electride, count as an atom's unless the density has a maximum there.", "The values leave out spin–orbit coupling."], "values": {"mean_charges_e": {"Ca": 1.39, "Au": -1.36, "Sb": -1.58}, "charges_of_unlike_sites_e": {"Au1": -1.34, "Au2": -1.4, "Au3": -1.32}, "mean_basin_volumes_Å3": {"Ca": 14.0, "Au": 33.8, "Sb": 39.9}}, "structure": {"cell": {"a": 5.106, "b": 7.378, "c": 15.549}, "sites": [["Ca", "4g", 0, 0.243, 0], ["Ca", "8l", 0, 0.2526, 0.3312], ["Au", "2b", 0, 0.5, 0.5], ["Au", "4i", 0, 0, 0.1648], ["Au", "4j", 0.5, 0, 0.327], ["Sb", "2c", 0.5, 0.5, 0]], "relaxed_in": "r²SCAN", "starting_structure": "a calculated one from the Alexandria database"}, "ground_state": {"method": "r²SCAN", "program": "our DFT code", "energy_above_hull_meV_per_atom": 53, "magnetic_order": "none"}, "run_times": {"this_property": ["Our DFT code, r²SCAN single point with Bader charges (12 atoms, 320 k-points): 17 s on 16 vCPUs (AMD EPYC)."]}}